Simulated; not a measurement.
{"formula": "SmBiW2O9", "space_group": "Pnma", "property": "relaxed structure and ground state", "method": {"name": "vdW-DF-cx", "program": "VASP 6.6.1", "in_general": "The crystal is relaxed with density functional theory in VASP, a plane-wave PAW code, using vdW-DF-cx, a nonlocal van der Waals functional, with spin. DFT starts from a learned potential's guess (PET-MAD or PET-OMat) where that lies near the starting structure, and from the starting structure too where the guess goes far. A few collinear magnetic orders are tried wherever a moment survives, and the relaxation keeps the starting symmetry unless such an order lowers it. All this is at 0 K, for perfectly ordered crystals, without zero-point energy, spin–orbit coupling or a Hubbard U. VASP gives the energies, forces and stresses, and our own optimiser moves the atoms and the cell, with the stress corrected for the finite cutoff.", "caveats": ["Sm's empty 4f level may really lie below the conduction band, and narrow the gap.", "Holding 4f in the core can leave false steps in formation energy against La and Lu, which keep it in the valence. We haven't measured them in vdW-DF-cx. A frozen 4f shell overstates the lanthanides' contraction. In our r²SCAN tests against measured cells, insulators' volumes were typically 2% too large with Pr or Nd and 1 to 2% too small with Dy to Tm, against 0.5% too large with Y, La or Lu.", "Spin–orbit coupling, which is left out, may narrow this gap. In our tests on 266 insulators with bismuth, pooled over methods from PBE and r²SCAN to hybrids and G₀W₀, it took 0.45 eV off the gap in the median, and up to 1.7.", "Our PAW files hold the 4f electrons of Sm in the core, as those of a trivalent ion, so its 4f moments and levels are left out unless a method treats that shell by name."]}, "notes": ["Sm is calculated as trivalent, with its 4f electrons held in the core, so their moment and levels are left out."], "values": {"volume_Å3_per_atom": 14.07, "density_g_per_cm3": 7.91, "formation_energy_eV_per_atom": -2.389, "band_gap_eV": 2.84, "least_direct_gap_eV": 3.14, "magnetic_order_without_4f_moments": "none"}, "structure": {"cell": {"a": 32.497, "b": 5.667, "c": 3.973}, "sites": [["Sm", "4c", 0.1668, 0.25, 0.2366], ["Bi", "4c", 0.0275, 0.25, 0.7841], ["W", "4c", 0.2937, 0.25, 0.2992], ["W", "4c", 0.4222, 0.25, 0.7963], ["O", "4c", 0.2397, 0.25, 0.2286], ["O", "4c", 0.2977, 0.25, 0.7505], ["O", "4c", 0.4281, 0.25, 0.2496], ["O", "8d", 0.0284, 0.5199, 0.2412], ["O", "8d", 0.1115, 0.5026, 0.2388], ["O", "8d", 0.1786, 0.0247, 0.7337]], "relaxed_in": "vdW-DF-cx", "starting_structure": "a measured one from the Crystallography Open Database", "before_relaxation": {"space_group": "Pnma", "cell": {"a": 32.38, "b": 5.664, "c": 3.996}, "sites": [["Sm", "4c", 0.1665, 0.25, 0.236], ["Bi", "4c", 0.0275, 0.25, 0.7956], ["W", "4c", 0.294, 0.25, 0.3001], ["W", "4c", 0.4223, 0.25, 0.7982], ["O", "4c", 0.241, 0.25, 0.225], ["O", "4c", 0.2981, 0.25, 0.74], ["O", "4c", 0.4281, 0.25, 0.238], ["O", "8d", 0.028, 0.5203, 0.2371], ["O", "8d", 0.111, 0.5039, 0.24], ["O", "8d", 0.1787, 0.024, 0.733]]}}, "measured": ["Measured at an unlisted temperature: a = 32.380 Å, b = 5.664 Å and c = 3.996 Å (Li et al., Dalton Transactions, 2011; COD 7016237). The relaxed volume is 0.2% smaller. In the measured cell, the relaxed fractional coordinates put every atom within 0.05 Å of its measured place."], "notes_on_the_results": {"notes": ["Relaxed SmBiW₂O₉: space group Pnma, 52 atoms in the primitive cell, 14.07 Å³ per atom, 7.91 g/cm³", "Neighbours: Sm has 7 O at 2.30 to 2.40 Å [2 more O at 3.06 Å]. Bi has 6 O (2 at 2.24, 2 at 2.37 and 2 at 2.64 Å). W1 has 5 O (4 at 1.78 to 1.82 and 1 at 2.18 Å) [WO₅ trigonal bipyramid]. W2 has 6 O (3 at 1.79 to 1.81 and 3 at 2.08 to 2.18 Å) [WO₆ octahedron, uneven bonds, angles 78 to 103°]. O1 and O5 have 1 W at 1.78 to 1.79 Å and 1 Sm at 2.30 to 2.37 Å. O2 and O3 have 2 W (1 at 1.80 to 1.81 and 1 at 2.18 Å) (169 to 173° apart). O4 has 1 W at 2.08 Å and 3 Bi (1 at 2.24, 1 at 2.37 and 1 at 2.64 Å). O6 has 1 W at 1.82 Å and 2 Sm at 2.38 and 2.40 Å. The shortest Bi–W distance is 3.44 Å, Sm–W 3.56 Å, Bi–Bi 3.76 Å, Sm–Sm 3.97 Å and W–W 3.97 Å.", "DFT ends in this structure both from the starting structure and from a learned potential's guess.", "Formation energy: −2.389 eV per atom, from rhombohedral Sm (space group R-3m), rhombohedral Bi (space group R-3m), bcc W (space group Im-3m) and O₂ molecules.", "Holding 4f in the core can leave false steps in formation energy against La and Lu, which keep it in the valence. We haven't measured them in vdW-DF-cx. A frozen 4f shell overstates the lanthanides' contraction. In our r²SCAN tests against measured cells, insulators' volumes were typically 2% too large with Pr or Nd and 1 to 2% too small with Dy to Tm, against 0.5% too large with Y, La or Lu. Sm's empty 4f level may really lie below the conduction band, and narrow the gap.", "Magnetism: no moments survive from a start with parallel spins. Sm's 4f moment is left out, since its 4f electrons are held in the core.", "Band gap (vdW-DF-cx): 2.84 eV, indirect, from a point near k = (0.17, 0.39, 0.47) to Γ. The least direct gap is 3.14 eV, at a point near k = (0, 0.19, 0). Spin–orbit coupling, which is left out, may narrow this gap. In our tests on 266 insulators with bismuth, pooled over methods from PBE and r²SCAN to hybrids and G₀W₀, it took 0.45 eV off the gap in the median, and up to 1.7. Here k is in the reciprocal axes of the conventional cell."]}, "run_times": {"this_calculation": ["The learned potential PET-OMat, first guess at the structure, which DFT may not use (52 atoms): 18 s on 4 vCPUs (AMD EPYC).", "VASP, vdW-DF-cx single point, 3 runs (52 atoms): from 14 min to 41 min (both of those: 18 k-points, spin-polarised, light settings) on 32 vCPUs, summing to 74 min.", "The learned potential PET-OMat, finite-difference Hessian to precondition DFT's relaxation, 2 runs (52 atoms): 22 s each on 4 vCPUs (AMD EPYC).", "VASP, vdW-DF-cx relaxation, 2 runs (52 atoms): 30 min (12 k-points, 5 steps) and 38 min (18 k-points, 6 steps) on 32 vCPUs.", "VASP, vdW-DF-cx single point with band energies (52 atoms, 20 k-points, bands at 106 k-points): 50 min on 32 vCPUs (Intel Xeon).", "Together these used 102 vCPU-hours."]}}